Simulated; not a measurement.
{"formula": "SrHfO3", "space_group": "Pnma", "property": "point defect", "of": {"defect": "La on Sr's site"}, "method": {"name": "HSE06 supercell at one k-point, with the atoms relaxed from where r²SCAN left them after a search in PBEsol, and corrected for its size, with r²SCAN's changes of energy in a larger supercell of 200 atoms", "program": "VASP 6.6.1, with our DFT code for the band gap and the permittivities, and pydefect 0.10.1 for the correction", "known_error": "Twenty donors' levels were 0.13 eV from measured ones on average, but the eight deeper than 0.1 eV were 0.3 off and the worst 1.2; those tests had no larger supercell and no relaxation in the hybrid."}, "notes": ["Charges from +1 to −1 were calculated, in a supercell of 80 atoms whose images lie 11.5 Å apart. There, at one mean-value k-point, away from Γ, VASP relaxed 15 defect structures with PBEsol, and then, with r²SCAN, the best at each charge that the defect held. A relaxation stops, often at its first step in the second functional, once it is predicted to gain under 4 meV more in the first or 8 meV in the second, and that gain is counted. One that runs out of steps may have up to 50 meV left. The size correction (after Kumagai and Oba) uses a static permittivity of 27 to 31 by axis.", "Only the nearest neighbours are listed, so longer bonds may be left out.", "The remaining notes are on the crystal's structure and ground state.", "The gap in r²SCAN is typically 20 to 30% too narrow, by our tests.", "With spin–orbit coupling a gap in r²SCAN is usually too narrow, so it needn't be nearer the real one than the gap without."], "caution": "Some of these results are doubtful; see the notes after them.", "structure": {"cell": {"a": 5.798, "b": 8.164, "c": 5.768}, "sites": [["Sr", "4c", 0.0264, 0.25, 0.4943], ["Hf", "4a", 0, 0, 0], ["O", "4c", 0.4849, 0.25, 0.5694], ["O", "8d", 0.2176, 0.5365, 0.7175]], "relaxed_in": "r²SCAN", "starting_structure": "a calculated one from the Materials Project"}, "values": {"host_band_gap_eV": 5.86, "stable_charges": null, "transition_levels": [{"charges": "+1/0", "above_valence_band_eV": null, "below_conduction_band_eV": null}]}, "ground_state": {"method": "r²SCAN", "program": "our DFT code", "energy_above_hull_meV_per_atom": 0, "magnetic_order": "none"}, "notes_on_the_results": {"notes": ["VASP then relaxed the perfect cell and four of the defect's structures in HSE06, on the same lattice. The perfect cell's atoms hardly moved. The valence-band top is the perfect cell's highest level, moved by r²SCAN's step from its k-point to the true top, and the gap of 5.9 eV is HSE06's by our DFT code. These values leave out spin–orbit coupling, which narrows the ground state's gap by 0.11 eV.", "The study in r²SCAN has these doubts. At a charge of 0 the electron settles on La, whose empty 4f levels r²SCAN puts too low, so that charge's energy and levels aren't settled. The hybrid started only from its structures, so a level beside a charge of 0 isn't settled here either.", "With r²SCAN, VASP also relaxed the states that are stable or nearly so in a larger supercell, of 200 atoms whose images lie 15.3 Å apart, and corrected them likewise. That changed their energies by −0.02 eV at +1 and +0.03 eV at 0. HSE06 wasn't run in that cell, and its energies at those charges are given the same changes.", "As the Fermi level rises through the gap, the defect's charge seems to go from +1 to 0. (+1/0) isn't settled: at a charge of 0, the study in r²SCAN, with self-interaction taken out, traps its electron, and the hybrid binds it less than that study does, and by under 0.6 eV if at all, starting from a structure from that study. It isn't known whether the defect can turn negative.", "Counting from the valence-band top, the study from r²SCAN's energies, in the same gap, has (+1/0) at 5.17 eV. That study's energy at a charge of 0 isn't plain r²SCAN's, whose self-interaction tends to spread a carrier. The trapped electron's energy is taken from its orbital, as calculated in the same structure without that carrier. Not all of that study's levels are settled.", "At a charge of +1, it has 8 O at 2.45 to 2.84 Å, where Sr had 8 O at 2.53 to 2.89 Å.", "The defect's own relaxation in HSE06 gained 0.00 eV at +1. With self-interaction taken out, the study in r²SCAN traps an electron 0.69 eV from the conduction-band bottom, at a charge of 0. Methods can differ by half an eV or more on such a carrier, even on one structure.", "Where La has a partly filled d or f shell, its levels are less sure, since its starting structures and spins come from semilocal functionals, and a hybrid too can misplace such a shell. At a charge of −1 the extra electrons spread widely from each of the search's usual starting structures that settled in PBEsol, whose conduction band lies too low. So four distorted starting structures were relaxed again at a k-point where that band lies 0.26 eV higher. None gave a settled structure with those electrons localised in the gap. A DX centre isn't ruled out.", "These further numbers aren't settled. A state at a charge of 0 isn't counted, since a carrier is bound less than in r²SCAN with its self-interaction taken out. A state at a charge of −1 isn't counted, since a carrier is held only weakly or loosely, and a distortion that wasn't calculated might trap it. If they are counted, then by HSE06's own states, at +1, 0 and −1, (+1/0) lies 0.10 eV inside the conduction band, and the uncounted state at a charge of −1 misses being stable by 0.16 eV. The energy of so spread an electron depends on the cell. At its one k-point, the perfect crystal's lowest empty level lies 0.29 eV above the conduction-band bottom, and the electron gains up to 0.12 eV by exchange with itself.", "No starting structure put a second electron into the first one's distortion, so a state with two may lie lower than any here, which would deepen its level or add one.", "HSE06 often makes so wide a gap too narrow, by a few tenths of an eV or, in the widest, by over 2 eV, so levels may lie further from one edge or both than is given, and one just inside the true gap may be missed."]}, "run_times": {"this_property": ["Our DFT code, r²SCAN single point (20 atoms, 36 k-points): 7 s on 4 vCPUs (AMD EPYC 9R45).", "Our DFT code, HSE06 single point with band energies (20 atoms, 24 k-points, bands at 5 k-points): 2.0 min on 16 vCPUs (AMD EPYC).", "Our DFT code, r²SCAN single point with band energies (20 atoms, 64 k-points, bands at 4 k-points): 17 s on 4 vCPUs (AMD EPYC).", "Our DFT code, r²SCAN DFPT Γ-point phonons, permittivity and Born charges with their ground state (20 atoms, 36 k-points, further k-points of its own for the field's response): 66 s on 16 vCPUs (AMD EPYC).", "pydefect, finite-size charge corrections, 25 runs: 2 to 3 s each on 4 vCPUs, summing to 60 s.", "Its runs, timed or not, include those on the perfect crystal, and the semilocal search for the defect's structures."]}}